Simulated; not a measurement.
{"property": "hyperfine couplings of a paramagnetic defect, as ESR and ENDOR would see them", "host": "zinc-blende GaAs", "formula": "GaAs", "defect": "an interstitial C", "symbol": "C_i", "charge": 0, "spin_S": "1", "method": "Every coupling is calculated by DFT, and not measured, in the plane-wave PAW program VASP 6.6.1 (a patched build), with the tensors as in Szász, Hornos, Marsman and Gali (Phys. Rev. B 88, 075202). Each is under its method's name: the screened hybrid HSE06; DD-PBE0, an unscreened hybrid with a share of 1/ε∞ = 0.086 of exact exchange (with ε∞ from r²SCAN in our DFT code); the meta-GGA r²SCAN; or the GGA PBEsol. With less exact exchange a trapped carrier tends to spread further. The cell has 216 sites, on r²SCAN's lattice from our DFT code, with one mean-value k-point, a cutoff of 400 eV and the PAW files As_GW, C and Ga_GW. The starting structure and the spin came from an earlier search over sites, shapes and spins, in r²SCAN and HSE06 in our DFT code. HSE06 relaxed it at that spin, aiming at forces under 0.05 eV/Å. Each method was then made self-consistent at that one structure and spin, from HSE06's orbitals. To show the one k-point's error, which is probably smaller in the hybrids, PBEsol was also run on a 2×2×2 Monkhorst–Pack mesh. The contact term includes VASP's perturbative term for the core's polarisation at C, which VASP finds with a GGA's potential in every method. It leaves out the frozen core's polarisation at As and Ga. No quadrupole coupling is given for Ga, as the field gradient there depends too much on the PAW file or on spin–orbit coupling. No zero-field splitting is given, since this method can't give one for spins on heavier atoms or on separate anions. The calculation is scalar-relativistic, with no spin–orbit coupling, and so has no g shift and no orbital term. It has no vibrations either. Nuclear spins, moments and abundances are from EasySpin's table, after Stone (IAEA INDC(NDS)-0658 and 0650).", "lab_check": "For nuclei other than transition-metal guests' own, the method passed its check against 73 measured couplings of 45 centres: HSE06's median error in a coupling's size was 7%, with 65 within 30%. DD-PBE0's was 7%, r²SCAN's 10% and PBEsol's 19%. HSE06's median error in 16 measured quadrupole couplings' sizes was 8%, and 58 of 71 centres had the point group of their source's model. Signs weren't checked, and many of the measured values were read from abstracts or from others' tables. Another 8 measured centres have no finished calculation.", "known_error": "In tests in HSE06 on a few centres, the largest coupling of the atom with the most spin changed by up to 7% in a cell twice as large (5 centres, in SiC, AlN, Si₃N₄ and HfO₂), by up to 3% with a higher cutoff and finer grids (9 centres), and by under 1% when relaxed further (10). In the first two of those tests, weaker couplings changed by up to 11% and 6%. All of those were at the Γ point. For five more centres in smaller cells of InGaZnO₄, In₂O₃ and ZnO, three of them at a mean-value point, the higher cutoff and finer grids changed none by over 4%. In narrower gaps the spin reaches further, and the errors are larger: for Se⁺ in Si, in PBEsol, 512 sites on a mesh changed the nearest Si's coupling by about 20%, and a weaker one by over a factor of two. Each PAW file was tested on a few small radicals or free ions, against all-electron X2C in PySCF in the same functional, with the coupling's operator by our own code. Each isotope below has VASP's error in a for the worst test with s-like spin, and for the worst with pure p or d spin, whose a comes from polarisation alone, where there was such a test. Those errors are percentages of the all-electron HSE06 value, and a positive one lies on the side away from zero. With p or d spin, much of r²SCAN's and PBEsol's difference from HSE06 in a is this error in the core's treatment, so b and the atoms' spins compare the functionals more fairly. The field gradients weren't tested in that way. Quadrupole couplings of B, Zn, Ga, Ge and In may be somewhat off. Searching 47 defects again, with three times the random moves, found a state that was over 0.1 eV lower at 5 of their 154 stable charges (3%), all in oxides.", "definitions": "Couplings are for H = S·A·I, with the state's whole spin S, and include the sign of the isotope's magnetic moment. The isotropic part a is the contact term. The axial part b is half of the dipolar principal value of largest size, so an axial tensor has a + 2b along its axis and a − b across it. At g = 2, 28.0 MHz splits a line by 1 mT. Vzz is the electric field gradient's principal value of largest size, and η is |Vxx − Vyy|/|Vzz|. In the methods other than HSE06, b and Vzz are from the principal values whose axes lie nearest to HSE06's. An atom's spin is the net spin, in electrons, of all the space that is nearer to it than to any other atom, so a vacancy's is shared among its neighbours. The parts by angular momentum are those within its PAW sphere, which misses much of a diffuse orbital and can take in some of a neighbour's. Places are in Å from the defect's middle. They and the axes are in the Cartesian frame of the primitive cell below. A small v is a vacancy.", "notes": ["Another state, with Sz = 0, was relaxed too, and in HSE06 lies 0.03 eV above this one. That one has opposed spins, and so is a mixture of spin states, whose own energies usually lie further apart."], "structure_in_HSE06": {"in_words": "One C lies between the sites, with 1 As at 1.84 Å and 2 Ga at 1.97 Å.", "atoms_as_element_x_y_z_spin": ["C 0.00 0.00 0.00 0.79", "As 1.84 0.03 0.02 0.64", "Ga -0.65 -1.31 -1.32 0.02", "Ga -0.67 1.31 1.31 0.02"]}, "spin_on_all_atoms_by_element": {"HSE06": {"As": 0.96, "C": 0.79, "Ga": 0.24}, "DD-PBE0": {"As": 0.97, "C": 0.74, "Ga": 0.29}, "r²SCAN": {"As": 0.95, "C": 0.79, "Ga": 0.25}, "PBEsol": {"As": 0.98, "C": 0.69, "Ga": 0.33}, "PBEsol on the mesh": {"As": 0.97, "C": 0.69, "Ga": 0.34}}, "isotopes": {"¹³C": {"I": "1/2", "γ/2π_MHz/T": 10.708, "natural_abundance_percent": 1.07, "tests_on_radicals": {"with s-like spin": {"all_electron_a_in_HSE06_MHz": 288, "VASP's_error_percent": {"HSE06": 1, "r²SCAN": 9, "PBEsol": 5}}, "with pure p spin": {"all_electron_a_in_HSE06_MHz": 83.2, "VASP's_error_percent": {"HSE06": 5, "r²SCAN": 40, "PBEsol": 19}}, "VASP's_error_in_b_in_HSE06_percent": 3}}, "⁷⁵As": {"I": "3/2", "γ/2π_MHz/T": 7.315, "Q_barn": 0.314, "natural_abundance_percent": 100.0, "tests_on_radicals": {"with s-like spin": {"all_electron_a_in_HSE06_MHz": 1127, "VASP's_error_percent": {"HSE06": 2, "r²SCAN": -3, "PBEsol": 3}}, "with pure p spin": {"all_electron_a_in_HSE06_MHz": -25.0, "VASP's_error_percent": {"HSE06": 43, "r²SCAN": 218, "PBEsol": -30}}, "VASP's_error_in_b_in_HSE06_percent": 1}}, "⁶⁹Ga": {"I": "3/2", "γ/2π_MHz/T": 10.248, "Q_barn": 0.171, "natural_abundance_percent": 60.108, "tests_on_radicals": {"with s-like spin": {"all_electron_a_in_HSE06_MHz": 1783, "VASP's_error_percent": {"HSE06": 1, "r²SCAN": -4, "PBEsol": 1}}, "with pure p spin": {"all_electron_a_in_HSE06_MHz": -310, "VASP's_error_percent": {"HSE06": 6, "r²SCAN": 39, "PBEsol": 2}}, "VASP's_error_in_b_in_HSE06_percent": 3}}}, "about_the_shells": "No symmetry was imposed on the runs. The approximate point group has those of the crystal's operations that keep the nearby atoms within 0.07 Å (0.2 Å in a flexible network, if its bonds match), and the main spins and their couplings within 15%, in HSE06 or on a mesh if one was run. Spins and tensors are averaged over it, since the supercell and its k-point often have less symmetry than the defect. Where they split like nuclei by more than that, the group found is too low. A shell is the nuclei of one element that lie about as far from the defect's middle and whose principal values match within about 5% of the largest, by symmetry or by chance. Its values are their mean, and its place, neighbours and axis are those of one of them. Only the defect's own atoms, those with the most spin and the most strongly coupled are given, and none that lies nearly as close to the defect's image in the next cell. The values are for one frozen structure, whose spin can be gathered on fewer atoms than ESR finds. A real centre that hops or tunnels between like distortions shows their average, and one on another of the host's sites may differ.", "approximate_point_group": "Cs", "shells": [{"nucleus": "¹³C", "count": 1, "role": "the defect's own and the one with the most spin in HSE06", "place_Å": "0.00 0.00 0.00", "neighbours": "1 As at 1.84 Å and 2 Ga at 1.97 Å", "spin_on_each_atom": {"HSE06": 0.792, "DD-PBE0": 0.743, "r²SCAN": 0.792, "PBEsol": 0.689, "PBEsol on the mesh": 0.692}, "spin_in_its_sphere_in_HSE06": {"s": 0.025, "p": 0.388}, "isotropic_a_MHz": {"HSE06": 42.8, "DD-PBE0": 34.4, "r²SCAN": 81.8, "PBEsol": 31.8, "PBEsol on the mesh": 31.9}, "core's_part_of_a_in_HSE06_MHz": -41.1, "axial_b_MHz": {"HSE06": 29.0, "DD-PBE0": 27.3, "r²SCAN": 30.0, "PBEsol": 24.3, "PBEsol on the mesh": 24.4}, "principal_values_in_HSE06_MHz": [101, 20.3, 7.24], "axis_of_b_in_HSE06": "0.00 -0.71 0.71"}, {"nucleus": "⁷⁵As", "count": 1, "place_Å": "1.84 0.03 0.02", "from_the_nearest_atom_with_the_most_spin_Å": 1.84, "neighbours": "1 C at 1.84 Å and 2 Ga at 2.41 Å", "spin_on_each_atom": {"HSE06": 0.643, "DD-PBE0": 0.607, "r²SCAN": 0.618, "PBEsol": 0.567, "PBEsol on the mesh": 0.562}, "spin_in_its_sphere_in_HSE06": {"s": 0.007, "p": 0.3, "d": 0.015}, "isotropic_a_MHz": {"HSE06": 15.7, "DD-PBE0": -4.04, "r²SCAN": 33.4}, "axial_b_MHz": {"HSE06": 107, "DD-PBE0": 99.4, "r²SCAN": 107, "PBEsol": 91.1, "PBEsol on the mesh": 89.9}, "principal_values_in_HSE06_MHz": [230, -99.8, -83.0], "axis_of_b_in_HSE06": "-0.01 0.71 0.71", "quadrupole_coupling_eQVzz/h_MHz": {"HSE06": 87.5, "DD-PBE0": 76.4, "r²SCAN": 76.4, "PBEsol": 70.4, "PBEsol on the mesh": 75.1}, "η_in_HSE06": 0.03}, {"nucleus": "⁶⁹Ga", "count": 1, "place_Å": "-0.65 -1.31 -1.32", "from_the_nearest_atom_with_the_most_spin_Å": 1.97, "neighbours": "1 C at 1.97 Å and 3 As at 2.43 to 2.54 Å", "spin_on_each_atom": {"HSE06": 0.022, "DD-PBE0": 0.027, "r²SCAN": 0.02, "PBEsol": 0.031, "PBEsol on the mesh": 0.03}, "spin_in_its_sphere_in_HSE06": {"s": 0.009, "p": 0.004, "d": 0.028}, "isotropic_a_MHz": {"HSE06": 78.2, "DD-PBE0": 93.7, "r²SCAN": 93.5, "PBEsol": 103, "PBEsol on the mesh": 101}, "axial_b_MHz": {"HSE06": 4.23, "DD-PBE0": 4.36, "r²SCAN": 3.86, "PBEsol": 4.32, "PBEsol on the mesh": 4.33}, "principal_values_in_HSE06_MHz": [86.6, 74.2, 73.7], "axis_of_b_in_HSE06": "0.46 0.63 0.63"}, {"nucleus": "⁶⁹Ga", "count": 1, "place_Å": "-0.67 1.31 1.31", "from_the_nearest_atom_with_the_most_spin_Å": 1.97, "neighbours": "1 C at 1.97 Å and 3 As at 2.43 to 2.54 Å", "spin_on_each_atom": {"HSE06": 0.021, "DD-PBE0": 0.025, "r²SCAN": 0.019, "PBEsol": 0.03, "PBEsol on the mesh": 0.029}, "spin_in_its_sphere_in_HSE06": {"s": 0.009, "p": 0.002, "d": 0.029}, "isotropic_a_MHz": {"HSE06": 73.2, "DD-PBE0": 88.0, "r²SCAN": 88.0, "PBEsol": 96.2, "PBEsol on the mesh": 96.3}, "axial_b_MHz": {"HSE06": 3.97, "DD-PBE0": 4.11, "r²SCAN": 3.62, "PBEsol": 4.1, "PBEsol on the mesh": 4.13}, "principal_values_in_HSE06_MHz": [81.1, 69.5, 69.0], "axis_of_b_in_HSE06": "-0.47 0.63 0.63"}, {"nucleus": "⁶⁹Ga", "count": 2, "place_Å": "2.70 1.59 -1.61", "from_the_nearest_atom_with_the_most_spin_Å": 3.52, "neighbours": "4 As at 2.41 to 2.44 Å", "spin_on_each_atom": {"HSE06": 0.043, "DD-PBE0": 0.047, "r²SCAN": 0.043, "PBEsol": 0.051, "PBEsol on the mesh": 0.051}, "spin_in_its_sphere_in_HSE06": {"s": 0.008, "p": 0.019, "d": 0.012}, "isotropic_a_MHz": {"HSE06": 60.0, "DD-PBE0": 67.4, "r²SCAN": 70.8, "PBEsol": 76.1, "PBEsol on the mesh": 75.0}, "axial_b_MHz": {"HSE06": 5.8, "DD-PBE0": 6.24, "r²SCAN": 5.91, "PBEsol": 6.4, "PBEsol on the mesh": 6.48}, "principal_values_in_HSE06_MHz": [71.6, 54.6, 53.9], "axis_of_b_in_HSE06": "-0.58 -0.57 0.59"}, {"nucleus": "⁷⁵As", "count": 2, "place_Å": "3.95 0.00 -2.93", "from_the_nearest_atom_with_the_most_spin_Å": 4.92, "neighbours": "4 Ga at 2.42 to 2.46 Å", "spin_on_each_atom": {"HSE06": 0.033, "DD-PBE0": 0.035, "r²SCAN": 0.033, "PBEsol": 0.038, "PBEsol on the mesh": 0.037}, "spin_in_its_sphere_in_HSE06": {"s": 0.003, "p": 0.014, "d": 0.001}, "isotropic_a_MHz": {"HSE06": 32.4, "DD-PBE0": 32.2, "r²SCAN": 34.7, "PBEsol": 33.2, "PBEsol on the mesh": 34.6}, "axial_b_MHz": {"HSE06": 5.19, "DD-PBE0": 5.53, "r²SCAN": 5.34, "PBEsol": 5.79, "PBEsol on the mesh": 5.7}, "principal_values_in_HSE06_MHz": [42.8, 27.8, 26.7], "axis_of_b_in_HSE06": "-0.60 0.43 0.67", "quadrupole_coupling_eQVzz/h_MHz": {"HSE06": 16.0, "DD-PBE0": 15.3, "r²SCAN": 16.1, "PBEsol": 14.4, "PBEsol on the mesh": 13.9}, "η_in_HSE06": 0.66}, {"nucleus": "⁷⁵As", "count": 4, "place_Å": "-1.92 0.03 -2.90", "from_the_nearest_atom_with_the_most_spin_Å": 3.48, "neighbours": "4 Ga at 2.43 to 2.45 Å", "spin_on_each_atom": {"HSE06": 0.029, "DD-PBE0": 0.032, "r²SCAN": 0.031, "PBEsol": 0.034, "PBEsol on the mesh": 0.034}, "spin_in_its_sphere_in_HSE06": {"s": 0.003, "p": 0.015}, "isotropic_a_MHz": {"HSE06": 32.1, "DD-PBE0": 32.6, "r²SCAN": 34.1, "PBEsol": 34.7, "PBEsol on the mesh": 34.1}, "axial_b_MHz": {"HSE06": 5.09, "DD-PBE0": 5.36, "r²SCAN": 5.27, "PBEsol": 5.51, "PBEsol on the mesh": 5.61}, "principal_values_in_HSE06_MHz": [42.3, 27.3, 26.6], "axis_of_b_in_HSE06": "0.60 -0.45 0.66", "quadrupole_coupling_eQVzz/h_MHz": {"HSE06": -15.5, "DD-PBE0": -13.6, "r²SCAN": -14.8, "PBEsol": -11.7, "PBEsol on the mesh": -12.7}, "η_in_HSE06": 0.7}, {"nucleus": "⁷⁵As", "count": 2, "place_Å": "3.96 0.00 2.91", "from_the_nearest_atom_with_the_most_spin_Å": 4.91, "neighbours": "4 Ga at 2.42 to 2.46 Å", "spin_on_each_atom": {"HSE06": 0.029, "DD-PBE0": 0.032, "r²SCAN": 0.029, "PBEsol": 0.035, "PBEsol on the mesh": 0.035}, "spin_in_its_sphere_in_HSE06": {"s": 0.003, "p": 0.012, "d": 0.001}, "isotropic_a_MHz": {"HSE06": 30.9, "DD-PBE0": 30.8, "r²SCAN": 33.0, "PBEsol": 31.9, "PBEsol on the mesh": 33.2}, "axial_b_MHz": {"HSE06": 4.52, "DD-PBE0": 4.87, "r²SCAN": 4.64, "PBEsol": 5.17, "PBEsol on the mesh": 5.08}, "principal_values_in_HSE06_MHz": [39.9, 26.9, 25.8], "axis_of_b_in_HSE06": "0.61 0.42 0.68", "quadrupole_coupling_eQVzz/h_MHz": {"HSE06": 16.4, "DD-PBE0": 15.6, "r²SCAN": 16.5, "PBEsol": 14.7, "PBEsol on the mesh": 14.1}, "η_in_HSE06": 0.76}], "agreement_between_methods": {"about": "Each is against HSE06. The overlap is 1 − Σ|s − s′|/Σ(|s| + |s′|) over all atoms, and is 1 where their spins are the same. The counts and the mean are over the shells above that have a principal value of 5 MHz or more in HSE06, and the mean is of the changes' sizes, in the principal value whose axis lies nearest to that of HSE06's largest.", "DD-PBE0": {"overlap_of_the_atoms'_spins": 0.96, "shells_with_the_same_sign_of_a": "7 of 8", "same_strongest_shell": true, "mean_change_in_the_largest_principal_value_percent": 10}, "r²SCAN": {"overlap_of_the_atoms'_spins": 0.98, "shells_with_the_same_sign_of_a": "8 of 8", "same_strongest_shell": true, "mean_change_in_the_largest_principal_value_percent": 14}, "PBEsol": {"overlap_of_the_atoms'_spins": 0.91, "shells_with_the_same_sign_of_a": "8 of 8", "same_strongest_shell": true, "mean_change_in_the_largest_principal_value_percent": 18}}, "host_crystal": {"space_group": "F-43m", "primitive_cell_Å": ["2.8340 -2.8341 0.0000", "-2.8340 0.0000 -2.8340", "2.8340 2.8341 0.0000"], "supercell_matrix": [[3, 6, 3], [3, 0, 3], [3, 0, -3]], "nearest_image_Å": 17}, "run_times": ["a rough start in PBEsol or PBEsol+U, an HSE06 relaxation, and the couplings in HSE06 and then in the three other methods, and in PBEsol on a mesh, in VASP (217 atoms): 9,774 s on 32 vCPUs (Intel Xeon).", "a rough start in PBEsol or PBEsol+U and an HSE06 relaxation of the other state, in VASP (217 atoms): 9,992 s on 32 vCPUs (AMD EPYC)."]}